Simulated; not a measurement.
{"formula": "Cu3ZnTe4", "space_group": "P-43m", "property": "optical response and colour of a metal", "method": {"name": "r²SCAN", "program": "dft", "known_error": "In our tests on 21 metals, its reflectance near 633 nm missed the measured one by 4 percentage points in the median, but by 19 to 28 in copper, TiN and AuAl₂, and in an earlier test by 38 in VN."}, "notes": ["The spectrum is that of independent particles, without local fields or spin–orbit coupling. The free electrons' damping isn't calculated, but taken as 0.1 eV. The transitions between bands are smeared by 0.1 eV, and their lifetimes, which would smooth peaks and dips, are left out.", "A reflectance is a flat surface's at normal incidence, and the colour is that of its mirror reflection in daylight. They and ε are means over polarisations. The film is free-standing and has that mean ε, and the sunlight is AM1.5G. The sphere is far smaller than the wavelength, and a value for a range is a mean over photon energy. The dip is the lowest clear local minimum from 390 to 750 nm, and its place is only rough.", "r²SCAN puts the filled d bands of Cu too high, so any transitions from them begin too low, in a true metal by some tenths of an eV.", "The lowest plasmon is taken as the first energy at which ε₁ rises through zero with an ε₂ under 2, or under 5 if that zero is sharp. The strongest peak of energy loss can lie far higher."], "values": {"unscreened_plasma_energy_of_free_electrons_eV": 4.06, "lowest_plasmon_eV": 2.15, "interband_onset_eV": null, "width_of_clear_window_above_plasmon_eV": 0.0, "reflectance_percent": {"450 nm": 14, "550 nm": 8, "633 nm": 56, "650 nm": 65}, "permittivity_at_633_nm": {"ε1": -1.9, "ε2": 1.4}, "dip_in_reflectance": {"wavelength_nm": 530, "reflectance_percent": 6}, "interband_ε2": {"0.5 eV": 97, "0.75 eV": 33, "1 eV": 9.7, "1.25 eV": 5.1, "1.5 eV": 2.6, "2 eV": 1.2, "3 eV": 2.3, "5 eV": 13}, "plasmonic_quality_−ε1/ε2_at_633_nm": 1.4, "colour_CIELAB": {"L*": 49, "a*": 48, "b*": 8, "C*": 48}, "sunlight_absorbed_by_an_opaque_piece_percent": 42, "daylight_through_a_10_nm_film_percent": 85, "absorption_of_a_small_sphere_in_water_um2_per_um3": {"400 to 700 nm": 28, "700 to 1350 nm": 11}, "mean_interband_ε2_from_800_to_2500_nm": 25}, "structure": {"cell": {"a": 5.772}, "sites": [["Cu", "3c", 0, 0.5, 0.5], ["Zn", "1b", 0.5, 0.5, 0.5], ["Te", "4e", 0.2302, 0.2302, 0.2302]], "relaxed_in": "r²SCAN", "starting_structure": "a calculated one from the Alexandria database"}, "ground_state": {"method": "r²SCAN", "program": "dft", "energy_above_hull_meV_per_atom": 83, "magnetic_order": "none"}, "notes_on_the_results": {"notes": ["With the transitions between bands, the lowest plasmon lies at 2.15 eV, where the mean ε₁ rises through zero and ε₂, with the free electrons' part, is 1.4.", "Up to 8 eV, the mean ε₂ of the transitions between bands has local peaks of 12 at 4.0 eV and 14 at 5.0 eV. It is already over 1 at 0.3 eV, the lowest energy that is looked at, so no onset is given. It is over 1 at the plasmon, so no clear window, in which it would stay under 1, opens there.", "Between 0.5 and 5 eV, a small sphere of it in water absorbs with its most prominent peak at 1.85 eV, where its cross-section for each volume is 134 μm² per μm³ and ε is −3.5 + 1.5i. The sphere's plasmon needs ε₁ near −3.5 and a small ε₂."]}, "run_times": {"this_property": ["r²SCAN single point with independent-particle optics (8 atoms, 500 k-points, 122 bands, k·p interpolation between the k-points): 1.7 min on 4 vCPUs (Intel Xeon)."]}}